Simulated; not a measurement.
{"material": "amorphous Si₆₃Ca₃₇ oxynitride with 52% N", "nominal_atomic_percent": {"Ca": 16.13, "N": 29.33, "O": 27.07, "Si": 27.47}, "how_its_cells_were_made": "The learned potential PET-MAD-S 1.6 cooled 6 melts of about 102 atoms (starting temperature 3600 to 4300 K) at 79 to 95 K/ps, with its pressure corrected to DFT's, to 45% of their starting temperature, and then to 300 K in a few ps. VASP, in r²SCAN+rVV10 without spin, then relaxed each glass's atoms and volume at 0 K. Springs kept the hot anions from pairing. So fast a quench leaves more disorder than a real glass has, and the composition may really crystallise or unmix.", "cell": "Number 3 of 6. One cell's values scatter about the glass's.", "atoms_in_the_cell": {"Ca": 17, "N": 30, "O": 28, "Si": 28}, "structure": {"method": "A learned potential's quench, last relaxed in r²SCAN+rVV10 by our DFT code.", "cubic_cell_side_angstrom": 11.008, "positions_angstrom": {"Ca": [[7.32, 1.56, 0.46], [8.27, 5.12, 5.79], [4.53, 6.78, 6.26], [5.1, 6.53, 10.93], [1.47, 8.9, 0.43], [7.32, 1.96, 6.48], [9.76, 9.83, 5.77], [9.25, 8.22, 2.19], [4.49, 10.19, 5.92], [0.95, 1.82, 11.0], [7.54, 10.97, 3.25], [10.02, 0.74, 8.69], [9.32, 4.46, 2.08], [4.42, 2.69, 10.36], [1.69, 3.15, 3.11], [10.61, 3.54, 7.26], [1.81, 1.08, 5.88]], "N": [[1.24, 7.49, 8.11], [4.5, 5.44, 4.12], [4.08, 9.8, 1.92], [10.5, 9.51, 7.97], [0.2, 1.41, 4.01], [2.38, 6.76, 10.65], [9.53, 7.11, 9.06], [2.25, 5.92, 2.27], [3.55, 2.85, 4.52], [3.52, 0.22, 4.14], [0.86, 4.26, 0.44], [0.69, 7.27, 4.2], [6.94, 4.85, 2.7], [5.42, 9.93, 8.05], [4.01, 7.56, 8.47], [10.11, 10.56, 2.15], [0.11, 4.85, 3.87], [1.48, 9.74, 3.04], [10.38, 5.96, 6.5], [6.74, 6.76, 4.9], [1.86, 0.93, 1.89], [3.33, 8.03, 4.11], [7.82, 7.35, 0.33], [2.57, 10.09, 7.91], [9.05, 4.7, 10.47], [5.91, 9.35, 4.19], [5.07, 7.16, 2.42], [7.8, 10.14, 0.94], [1.18, 9.45, 5.78], [3.46, 9.89, 10.22]], "O": [[9.45, 0.98, 10.88], [6.27, 3.61, 4.9], [7.89, 0.25, 7.81], [6.68, 3.09, 9.98], [2.05, 5.56, 5.89], [4.3, 4.43, 6.58], [7.07, 5.69, 9.37], [8.18, 3.78, 7.84], [0.22, 5.17, 8.88], [10.59, 1.32, 6.57], [8.51, 8.82, 4.18], [8.03, 2.47, 2.57], [9.23, 3.14, 5.33], [8.65, 0.66, 4.98], [5.67, 8.93, 10.91], [7.89, 9.18, 9.27], [2.82, 5.2, 8.42], [2.79, 1.54, 9.49], [1.83, 3.13, 6.95], [7.45, 8.94, 6.53], [5.27, 0.69, 0.23], [3.71, 4.55, 0.4], [0.94, 10.82, 10.02], [10.57, 6.55, 1.74], [10.02, 9.27, 10.73], [5.66, 1.97, 3.04], [10.67, 2.82, 9.42], [5.49, 1.12, 5.57]], "Si": [[1.66, 8.67, 4.37], [9.92, 1.69, 5.07], [1.14, 9.12, 7.44], [2.58, 6.76, 8.97], [4.04, 9.23, 8.68], [4.6, 4.01, 5.0], [7.13, 8.42, 4.93], [7.05, 9.89, 7.87], [0.63, 6.16, 2.88], [2.41, 11.0, 9.39], [6.04, 6.06, 3.48], [7.72, 4.13, 9.34], [6.76, 3.25, 3.23], [0.49, 0.22, 2.8], [10.75, 4.27, 10.16], [9.63, 8.79, 9.19], [8.44, 6.33, 10.16], [10.82, 6.51, 8.05], [0.49, 5.88, 5.24], [2.66, 4.47, 6.99], [2.26, 5.32, 0.56], [2.84, 10.78, 2.69], [7.3, 8.89, 10.96], [4.56, 1.52, 4.28], [9.42, 10.59, 0.66], [4.72, 8.75, 3.15], [4.68, 10.21, 0.36], [3.57, 6.53, 3.19]]}}, "density": {"method": "The volume that VASP's r²SCAN+rVV10 gave after the learned potential's quench.", "known_error": "It was 4% from the measured density (root mean square) in 45 oxide glasses and dense films.", "g_per_cm3": 2.91}, "thermal_conductivity": {"method": "Calculated by the harmonic theory of Allen and Feldman, in r²SCAN+rVV10 without spin, by our plane-wave PAW DFT code. That relaxed the cell's atoms again at its volume, to 0.003 eV/Å, and found its force constants by perturbation theory, at 500 eV and Γ. They were interpolated to 4×4×4 wavevectors, with the long-ranged forces of the Born charges. A mode's diffusivity sums its couplings to the others by the heat flux, and we gave that sum's delta function a Gaussian's standard deviation of 1.4 meV, which is four spacings of the lower half of the modes. The modes have Bose–Einstein statistics, and the structure is frozen at every temperature. Anharmonicity, the long free paths of sound waves, any electrons' heat and a film's interfaces are left out.", "known_error": "It usually reads low, and it failed its check on films. For about 55 bulk oxide glasses at room temperature, it gave a median 0.8 of the measured value, and 0.65 to 1.1 for eight in ten. About a quarter of those were measured as diffusivities, which we multiplied by our own heat capacities. For 19 oxide and nitride films the median was 0.8 too, but that range was 0.5 to 1.6, and it predicted the changes between one laboratory's films no better than assuming none. In–Zn and In–Ga–Zn oxides read 0.45 to 0.75, and no oxide of Hf or Zr could be checked. Other temperatures are nearly unchecked, and the cold values can be much lower still, as Si₃N₄'s was at 100 K.", "at_300_k_w_per_m_k": 0.894, "along_x_y_and_z_at_300_k_w_per_m_k": [0.902, 0.914, 0.866], "by_temperature_w_per_m_k": {"100 K": 0.425, "150 K": 0.611, "200 K": 0.738, "250 K": 0.828, "300 K": 0.894, "400 K": 0.981, "500 K": 1.03, "600 K": 1.07}}, "dielectric_response": {"method": "Perturbation theory in r²SCAN+rVV10 by our DFT code, on a shifted 2×2×2 mesh, with the ions' part from the harmonic modes at Γ. One soft mode can dominate that part in a cell.", "known_error": "These weren't themselves checked against measurements. In 356 oxide cells both constants were a median 2% above those of a method in VASP, whose static constant erred by about 25% against measured oxides. That one was 1.6 to 1.8 times too high for five of nine films with much La or Zr, and only 0.4 to 0.6 of the four highest measured constants, those of Nb₂O₅, SrTa₂O₆, LaLuO₃ and a bismuth borate.", "electronic_dielectric_constant": 3.37, "static_dielectric_constant": 9.86, "mean_born_charges_e": {"Ca": 2.4, "N": -2.31, "O": -1.99, "Si": 3.01}}, "run_times": ["r²SCAN+rVV10 relaxation, perturbation theory with a field and Allen–Feldman sums in our DFT code (103 atoms): 475 s on 16 vCPUs (AMD EPYC)."]}